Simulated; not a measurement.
{"formula": "K6Po2O", "space_group": "P-3m1", "property": "relaxed structure and formation energy", "method": {"name": "r²SCAN+rVV10", "program": "our DFT code", "known_error": "On compounds with a large volume per atom in our tests, it missed measured formation enthalpies by 0.06 eV per atom and volumes by 1.7% on average."}, "notes": ["A learned potential took the relaxation's first steps, and DFT finished it. No distortion of lower symmetry was looked for, except any that an order of spins or orbitals brings, so the crystal may be unstable against one.", "The values with spin–orbit coupling rest on a further run, with no atom moved. All the others leave it out. In our tests on six compounds, our DFT code and VASP differed by 0.01 eV per atom on average in the coupling's effect on the formation energy.", "The hull is built from a list of measured and predicted phases of these elements, in the same method. Most of those were relaxed by a learned potential and then loosely by DFT, which in a few left the potential's cell as it was.", "Without spin–orbit coupling, which lowers free atoms of Tl, Pb, Bi and Po, the cohesive energy is too high.", "The density takes Po's mass number as 209.", "The formation energy is relative to bcc K, simple cubic Po and O₂ molecules.", "Our list of phases has no other structure of this formula, so none was compared.", "Nearly all the compounds of Po from which the hull is built are copies of like elements' compounds, so a missing competing phase is likelier than usual.", "Polonium has no stable isotope, so this crystal is radioactive.", "Without spin–orbit coupling, the gap in r²SCAN+rVV10 of a compound of Pb, Bi or Po can be far wider than the real one, as it is in PbTe and Bi₂Te₃.", "With spin–orbit coupling a gap in r²SCAN+rVV10 is usually too narrow, so it needn't be nearer the real one than the gap without."], "structure": {"cell": {"a": 7.6, "c": 6.025}, "sites": [["K", "6i", 0.1686, 0.8314, 0.2208], ["Po", "2d", "1/3", "2/3", 0.729], ["O", "1a", 0, 0, 0]], "relaxed_in": "r²SCAN+rVV10", "before_relaxation": {"source": "a guess, made by putting other elements into another crystal's structure, with its cell estimated from like compounds, by learned potentials and a fit to DFT's volumes", "space_group": "P-3m1", "cell": {"a": 7.661, "c": 6.064}, "sites": [["K", "6i", 0.1692, 0.8308, 0.2194], ["Po", "2d", "1/3", "2/3", 0.7301], ["O", "1a", 0, 0, 0]]}}, "values": {"formation_energy_eV_per_atom": -1.152, "energy_above_hull_meV_per_atom": 0, "cohesive_energy_eV_per_atom": 2.63, "band_gap_eV": 1.6, "gap_is_direct": true, "least_direct_gap_eV": 1.6, "density_g_per_cm3": 3.68, "volume_Å3_per_atom": 33.49, "magnetic_order": "none", "formation_energy_with_spin_orbit_eV_per_atom": -1.104, "band_gap_with_spin_orbit_eV": 1.24, "least_direct_gap_with_spin_orbit_eV": 1.24, "dimensions_of_bonding": 3, "is_polar": false, "nearest_neighbours_Å": {"K–O": 2.59, "K–Po": 3.67}, "neighbours": {"K": "1 O at 2.59 Å, 6 K (2 at 3.46, 2 at 3.76 and 2 at 3.84 Å) and 4 Po (1 at 3.67, 1 at 3.75 and 2 at 3.81 Å)", "Po": "12 K (3 at 3.67, 3 at 3.75 and 6 at 3.81 Å) [anticuboctahedron]", "O": "6 K at 2.59 Å [OK₆ octahedron, angles 84 to 96°]"}, "lowest_mixture_of_other_formulas": [{"formula": "K2Po", "space_group": "Pnma", "share_of_atoms": 0.667, "formation_energy_eV_per_atom": -1.07, "structure_is_by_analogy": true}, {"formula": "K2O", "space_group": "Fm-3m", "share_of_atoms": 0.333, "formation_energy_eV_per_atom": -1.214, "structure_is_from": "the Materials Project"}], "energy_above_that_mixture_meV_per_atom": -34}, "notes_on_the_results": {"notes": ["The relaxed crystal is itself among the listed phases, one built by analogy with a form of K₆OTe₂.", "No moments survive from a start with parallel spins.", "The band gap is direct, at Γ."]}, "run_times": {"relaxation_and_ground_state": ["The learned potential PET-MAD, first guess at the structure, which DFT may not use (9 atoms): 10 s on 4 vCPUs (Intel Xeon).", "Our DFT code, r²SCAN+rVV10 single point, 3 runs (9 atoms): from 17 s (36 k-points) to 77 s (36 k-points, spin-polarised) on 4 vCPUs (Intel Xeon), summing to 2.0 min.", "Our DFT code, r²SCAN+rVV10 relaxation (9 atoms, 36 k-points, 7 steps): 2.6 min on 4 vCPUs (Intel Xeon).", "Our DFT code, r²SCAN+rVV10 single point with band energies, 2 runs (9 atoms, 36 k-points): 20 s (bands at 3 k-points) and 52 s (bands at 39 k-points) on 4 vCPUs (Intel Xeon).", "Our DFT code, r²SCAN+rVV10+SOC single point with band energies, 2 runs (9 atoms, 36 k-points): 49 s (bands at 7 k-points) and 94 s (with a search for the band edges over many further k-points) on 16 vCPUs (Intel Xeon).", "Together these used 62 vCPU-minutes."]}}